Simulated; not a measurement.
{"formula": "In2O3", "crystal": "In2O3", "space_group": "Ia-3", "property": "how much a point defect lowers the lattice thermal conductivity", "of": {"defect": "Ru on In's site", "site": "8a (0, 0, 0)", "charge": 2, "unpaired_electrons": 3, "guest's_distance_from_that_site_in_r²SCAN_Å": 0.0, "masses_amu": {"Ru": 101.1, "In": 114.8}, "1e20_per_cm3_as_percent_of_the_atoms": 0.13}, "series": ["Defects on In's site in In2O3, at a charge of +2, as scatterers of heat", "Ru on In's site in In2O3, at each charge, as a scatterer of heat", "Ru on In's site in different crystals, at a charge of +2, as a scatterer of heat"], "method": {"programs": "VASP 6.6.1 for the forces, phono3py 4.13 for three-phonon scattering and the Boltzmann equation, FourPhonon 1.3 for four-phonon scattering, and our own scripts for the sum over the three lowest branches, isotope scattering (by Tamura's formula), relaxations, force constants and T-matrix", "steps": ["The defect's spin and starting structure were taken from a separate search of ours in VASP, among several structures. By that search's energies in r²SCAN, set against HSE06's band edges, this is its stable charge for Fermi levels from 0 to 1.68 eV above the valence-band top, in a gap of 2.61 eV.", "It was relaxed in r²SCAN in supercells of 80 and 160 sites, and from r²SCAN's structure in HSE06 and in PBEsol in 80, each at that method's own lattice constants, in a uniform background charge, with its spin held. Its distances and stretching constants are given for the large supercell in r²SCAN, and for the small one in the other two. ", "In each of those, force constants were calculated for the guest and its first neighbours, and for any far-moved or spin-bearing atoms and their neighbours, by moves of ±0.02 Å, with symmetry used for equivalent atoms. In r²SCAN's small supercell that was done for the nearest 13 atoms, out to about the second neighbours, and every method takes the outer ones' part from there. HSE06 and PBEsol take the change from the small supercell to the large one from r²SCAN. Further out, to about 9 Å, the change in the force constants comes from the defect's strain and the pure crystal's third-order constants.", "Each phonon's rate of scattering is the T-matrix's, which holds to all orders for one defect in an endless crystal (after Mingo and others, 2010). It's averaged over the defect's orientations, multiplied by the concentration, and added to the phonon's other rates. A rate that is given for a frequency is a weighted mean over the phonons within about 12% of it, each scaled to it as the fourth power (or within about 20% and as the square, for the pure crystal's). So near a sharp resonance it can be far from the rate at that very frequency. Mass and bonds interfere, so their separate parts don't add up to the whole. A resonance here is a frequency at which one scattering channel's phase shift rises through an odd multiple of π/2, where that channel scatters as strongly as it can. It may be sharp or very broad, and is counted only if the shift goes on by at least 0.1π before it falls back. The shifts are found with the crystal's spectrum smoothed over about 0.2% of its highest frequency, so a resonance that needs a sharper feature of that spectrum, such as a flat band's edge, isn't counted. In 200 tests on coarser grids of frequencies and wavevectors, 96% gave the same result within 3%. In the others the lowest resonance moved by up to 60%, or was found on only one grid.", "The pure crystal was relaxed in each method, at 0 K and with no thermal expansion. HSE06's was relaxed in r²SCAN with the hybrid's change in the forces and stress added, as found in a supercell of 80 atoms.", "Its harmonic force constants come from moving each atom by ±0.02 Å, in r²SCAN in a supercell of 160 atoms. HSE06's and PBEsol's are those, plus the method's own difference from r²SCAN in 80 atoms. Each supercell has one k-point, away from Γ, and a cutoff of 420 eV. The dipoles' long-range part has VASP's Born charges in PBEsol, and the electronic permittivity in r²SCAN from our DFT code. It's multiplied by 1.06 in HSE06 and 0.88 in PBEsol, as fitted to their distant force constants.", "Its third- and fourth-order constants were fitted to the forces in small, randomly shaken supercells, in r²SCAN and in PBEsol. HSE06 has no fit of its own. It takes r²SCAN's, with the third order multiplied by 1.03, the ratio of the two methods' cubic forces in one shaken supercell.", "The conductivity is the lattice's alone, with three-phonon, four-phonon and natural isotope scattering, and is a mean over directions unless one is named. Relaxation times were summed over a mesh of 343 wavevectors, except in the three lowest branches, which our own script summed over 6,000 distinct ones that crowd towards Γ. There the three- and four-phonon rates are interpolated, with the three-phonon ones near Γ calculated on meshes two and four times as fine. For longer waves than were calculated, both are taken to fall as the square of the frequency. What the full solution of the Boltzmann equation adds to the relaxation times' result was taken from a mesh of 125 wavevectors, and the tunnelling between branches was added."], "known_error": "This method missed our pass mark against measurements at 300 K. For 11 impurities that give few free carriers, r²SCAN's added thermal resistivity is typically off by a factor of 1.6, either way, where the mark was 1.5. The worst three are off by 2.5 to 3, and the conductivity itself typically by 22%. Of 21 pairs of their samples that differ clearly, 15 are in the right order. A twelfth impurity gave no result. No oxide is in that check. It's much worse for dopants that give free carriers. For five in Si, 3C-SiC and GaN, the measured added resistivity is typically four times r²SCAN's, and can be far more, probably because the carriers' own scattering is left out. So these values aren't those of a crystal with that many free carriers. The change in the force constants is cut off beyond the nearest atoms, in every method alike. Against r²SCAN's own forces for a frozen sound wave, on ten dopants, that put the bonds' part of the scattering off by about 10% in the middle of the acoustic band, and by a typical factor of 1.5 (2.7 at worst) at the lowest frequencies tested, either way. Against published calculations of 12 defects, r²SCAN's added resistivity is within 40% for nine. For three shallow dopants it's about two to four times smaller than theirs, which we haven't explained."}, "results": {"r²SCAN": {"mean_conductivity_at_300_K_without_free_carriers_W_per_m_K": {"pure": 12.9, "1e17 per cm³": 12.9, "1e18 per cm³": 12.9, "1e19 per cm³": 12.8, "1e20 per cm³": 11.9, "1e21 per cm³": 8.51}, "defects_per_cm3_that_lower_it_by": {"a tenth": 1.4e+20, "half": "over 1e21"}, "with_1e20_defects_per_cm3": {"fall_at_300_K_percent": 7.9, "added_thermal_resistivity_at_300_K_m_K_per_kW": 6.6, "conductivity_at_300_K_with_part_of_the_scattering_W_per_m_K": {"the change of mass alone": 12.9, "the change of the bonds alone": 11.9}, "other_conductivities_W_per_m_K": {"at 200 K": {"pure": 22.4, "with_defects": 19.5}, "at 400 K": {"pure": 9.29, "with_defects": 8.77}, "at 600 K": {"pure": 6.12, "with_defects": 5.91}, "with boundaries that limit free paths to 20 nm, at 300 K": {"pure": 3.85, "with_defects": 3.54}, "with boundaries that limit free paths to 100 nm, at 300 K": {"pure": 6.41, "with_defects": 5.8}, "with boundaries that limit free paths to 1000 nm, at 300 K": {"pure": 10.1, "with_defects": 9.23}}, "below_which_half_of_the_heat_is_carried_by_relaxation_times_at_300_K": {"frequency_THz": {"pure": 1.6}, "free_path_nm": {"pure": 140}}, "mean_scattering_rates_of_phonons_at_300_K_per_ns": {"0.5 THz": {"by_the_defects": 0.016, "by_their_mass_alone": 0.00022, "by_their_bonds_alone": 0.016, "in_the_pure_crystal": 4.0}, "1 THz": {"by_the_defects": 0.24, "by_their_mass_alone": 0.0036, "by_their_bonds_alone": 0.24, "in_the_pure_crystal": 14}, "1.5 THz": {"by_the_defects": 1.3, "by_their_mass_alone": 0.02, "by_their_bonds_alone": 1.3, "in_the_pure_crystal": 30}, "2 THz": {"by_the_defects": 5.1, "by_their_mass_alone": 0.076, "by_their_bonds_alone": 5.3, "in_the_pure_crystal": 52}, "3 THz": {"by_the_defects": 38, "by_their_mass_alone": 1.1, "by_their_bonds_alone": 39, "in_the_pure_crystal": 110}, "4 THz": {"by_the_defects": 65, "by_their_mass_alone": 1.5, "by_their_bonds_alone": 65, "in_the_pure_crystal": 190}}}, "lowest_resonance": {"frequency_THz": 3.7}, "the_guest's_neighbours": [{"to": "6 O", "distance_Å": 1.98, "stretching_constant_eV_per_Å2": 7.0}], "In's_neighbours_in_the_pure_crystal": [{"to": "6 O", "distance_Å": 2.19, "stretching_constant_eV_per_Å2": 4.3}], "principal_stiffnesses_against_moving_that_atom_alone_eV_per_Å2": {"Ru": [24.4, 33.9, 33.9], "In in the pure crystal": [10.5, 19.1, 19.1]}}, "HSE06": {"mean_conductivity_at_300_K_without_free_carriers_W_per_m_K": {"pure": 12.3, "1e17 per cm³": 12.3, "1e18 per cm³": 12.3, "1e19 per cm³": 12.2, "1e20 per cm³": 11.3, "1e21 per cm³": 8.09}, "defects_per_cm3_that_lower_it_by": {"a tenth": 1.3e+20, "half": "over 1e21"}, "with_1e20_defects_per_cm3": {"fall_at_300_K_percent": 8.1, "added_thermal_resistivity_at_300_K_m_K_per_kW": 7.1, "conductivity_at_300_K_with_part_of_the_scattering_W_per_m_K": {"the change of mass alone": 12.3, "the change of the bonds alone": 11.3}, "other_conductivities_W_per_m_K": {"at 200 K": {"pure": 21.1, "with_defects": 18.4}, "at 400 K": {"pure": 8.93, "with_defects": 8.41}, "at 600 K": {"pure": 5.99, "with_defects": 5.77}, "with boundaries that limit free paths to 20 nm, at 300 K": {"pure": 3.85, "with_defects": 3.52}, "with boundaries that limit free paths to 100 nm, at 300 K": {"pure": 6.29, "with_defects": 5.66}, "with boundaries that limit free paths to 1000 nm, at 300 K": {"pure": 9.77, "with_defects": 8.87}}, "below_which_half_of_the_heat_is_carried_by_relaxation_times_at_300_K": {"frequency_THz": {"pure": 1.6}, "free_path_nm": {"pure": 130}}, "mean_scattering_rates_of_phonons_at_300_K_per_ns": {"0.5 THz": {"by_the_defects": 0.017, "by_their_mass_alone": 0.00021, "by_their_bonds_alone": 0.017, "in_the_pure_crystal": 4.2}, "1 THz": {"by_the_defects": 0.26, "by_their_mass_alone": 0.0034, "by_their_bonds_alone": 0.25, "in_the_pure_crystal": 14}, "1.5 THz": {"by_the_defects": 1.4, "by_their_mass_alone": 0.018, "by_their_bonds_alone": 1.4, "in_the_pure_crystal": 32}, "2 THz": {"by_the_defects": 5.2, "by_their_mass_alone": 0.069, "by_their_bonds_alone": 5.4, "in_the_pure_crystal": 55}, "3 THz": {"by_the_defects": 47, "by_their_mass_alone": 1.1, "by_their_bonds_alone": 48, "in_the_pure_crystal": 120}, "4 THz": {"by_the_defects": 77, "by_their_mass_alone": 1.7, "by_their_bonds_alone": 78, "in_the_pure_crystal": 210}}}, "lowest_resonance": {"frequency_THz": 3.2}, "the_guest's_neighbours": [{"to": "6 O", "distance_Å": 1.97, "stretching_constant_eV_per_Å2": 6.6}], "In's_neighbours_in_the_pure_crystal": [{"to": "6 O", "distance_Å": 2.18, "stretching_constant_eV_per_Å2": 4.2}], "principal_stiffnesses_against_moving_that_atom_alone_eV_per_Å2": {"Ru": [25.0, 34.6, 34.6], "In in the pure crystal": [10.6, 19.2, 19.2]}}, "PBEsol": {"mean_conductivity_at_300_K_without_free_carriers_W_per_m_K": {"pure": 12.2, "1e17 per cm³": 12.2, "1e18 per cm³": 12.2, "1e19 per cm³": 12.1, "1e20 per cm³": 11.2, "1e21 per cm³": 7.98}, "defects_per_cm3_that_lower_it_by": {"a tenth": 1.3e+20, "half": "over 1e21"}, "with_1e20_defects_per_cm3": {"fall_at_300_K_percent": 8.1, "added_thermal_resistivity_at_300_K_m_K_per_kW": 7.3, "conductivity_at_300_K_with_part_of_the_scattering_W_per_m_K": {"the change of mass alone": 12.2, "the change of the bonds alone": 11.2}, "other_conductivities_W_per_m_K": {"at 200 K": {"pure": 21.1, "with_defects": 18.3}, "at 400 K": {"pure": 8.81, "with_defects": 8.29}, "at 600 K": {"pure": 5.85, "with_defects": 5.64}, "with boundaries that limit free paths to 20 nm, at 300 K": {"pure": 3.67, "with_defects": 3.36}, "with boundaries that limit free paths to 100 nm, at 300 K": {"pure": 6.1, "with_defects": 5.5}, "with boundaries that limit free paths to 1000 nm, at 300 K": {"pure": 9.62, "with_defects": 8.73}}, "below_which_half_of_the_heat_is_carried_by_relaxation_times_at_300_K": {"frequency_THz": {"pure": 1.5}, "free_path_nm": {"pure": 130}}, "mean_scattering_rates_of_phonons_at_300_K_per_ns": {"0.5 THz": {"by_the_defects": 0.02, "by_their_mass_alone": 0.00024, "by_their_bonds_alone": 0.02, "in_the_pure_crystal": 4.2}, "1 THz": {"by_the_defects": 0.3, "by_their_mass_alone": 0.004, "by_their_bonds_alone": 0.29, "in_the_pure_crystal": 14}, "1.5 THz": {"by_the_defects": 1.6, "by_their_mass_alone": 0.022, "by_their_bonds_alone": 1.5, "in_the_pure_crystal": 31}, "2 THz": {"by_the_defects": 6.2, "by_their_mass_alone": 0.086, "by_their_bonds_alone": 6.4, "in_the_pure_crystal": 56}, "3 THz": {"by_the_defects": 49, "by_their_mass_alone": 1.5, "by_their_bonds_alone": 49, "in_the_pure_crystal": 120}, "4 THz": {"by_the_defects": 65, "by_their_mass_alone": 1.6, "by_their_bonds_alone": 64, "in_the_pure_crystal": 190}}}, "lowest_resonance": {"frequency_THz": 3.6}, "the_guest's_neighbours": [{"to": "6 O", "distance_Å": 1.98, "stretching_constant_eV_per_Å2": 6.8}], "In's_neighbours_in_the_pure_crystal": [{"to": "6 O", "distance_Å": 2.19, "stretching_constant_eV_per_Å2": 4.2}], "principal_stiffnesses_against_moving_that_atom_alone_eV_per_Å2": {"Ru": [23.8, 33.2, 33.2], "In in the pure crystal": [9.8, 18.2, 18.2]}}}, "agreement": "At 300 K, 1e20 of these defects per cm³ lower the mean conductivity by 7.9% in r²SCAN, 8.1% in HSE06 and 8.1% in PBEsol. So the methods agree closely on the added resistivity, whose largest value is 1.09 times the smallest. Beside that of the In that it replaces, the guest's mean stiffness is 89% higher in r²SCAN, 93% higher in HSE06 and 95% higher in PBEsol. In every method the change of the bonds alone scatters more than that of mass. The lowest resonance is at 3.7 THz in r²SCAN, 3.2 THz in HSE06 and 3.6 THz in PBEsol.", "structure": {"host": {"cell_in_Å": {"r²SCAN": {"a": 10.176}, "HSE06": {"a": 10.151}, "PBEsol": {"a": 10.17}}, "sites_in_r²SCAN": [["In", "8a", 0.0, 0.0, 0.0], ["In", "24d", 0.2838, 0.0, 0.25], ["O", "48e", 0.0954, 0.1402, 0.6321]], "starting_structure": "a measured one from the Crystallography Open Database"}, "the_guest's_place_in_r²SCAN_as_fractions_of_the_cell": [0.0, 0.0, 0.0], "nearby_atoms_in_r²SCAN_in_Å_from_the_guest_with_x_along_a_and_y_in_the_plane_of_a_and_b": [["Ru", 0.0, 0.0, 0.0], ["O", 0.81, -1.3, -1.26], ["O", -1.26, 0.81, -1.3], ["O", -1.3, -1.26, 0.81], ["O", -0.81, 1.3, 1.26], ["O", 1.26, -0.81, 1.3], ["O", 1.3, 1.26, -0.81], ["In", 2.2, 0.01, -2.55], ["In", -2.2, -0.01, 2.55], ["In", -2.55, 2.2, 0.01], ["In", 2.55, -2.2, -0.01], ["In", 0.01, -2.55, 2.2], ["In", -0.01, 2.55, -2.2]]}, "notes": {"on all the methods": ["These values are for this defect alone, spread at random, with no clusters or precipitates. The higher concentrations may be far more than the crystal can dissolve.", "A charged defect comes with free carriers or with other defects that balance its charge, and their own scattering is left out, as is any heat that carriers conduct. For a shallow dopant, the free carriers can scatter more than the dopant does.", "The charge's pull on the ions is included only within the supercell. In 16 tests in r²SCAN, carrying it on to 11 Å by Coulomb's law typically raised the added resistivity by about 10% (from −4 to +21%), so it's probably a little low here, unless other charges screen that pull. The rates at the lowest frequencies typically rose by half, and at most nearly threefold, while some others fell. In 56 more tests it moved the lowest resonance by over 10% in about a tenth, and at most by a factor of two.", "Scattering by the defect's spin, or by its hopping between equivalent distortions, is left out.", "Spin–orbit coupling is left out.", "In r²SCAN, the added resistivity at 1e20 per cm³ changes by 3% without the finest mesh of wavevectors, by relaxation times, and by 20% if the second neighbours' own force constants come from the strain alone. So the change in the bonds reaches far, and some of it probably lies beyond the atoms that were moved.", "The pure crystal's own force constants and scattering rates were calculated once beforehand, in 3,267 core-hours, which the runs below leave out.", "VASP prints its BRMIX warning once in a charged cell's first, rough run, since that starts from neutral atoms' density. That one is harmless."]}, "run_times": ["r²SCAN relaxation in VASP, 2 runs (80 to 160 atoms): 749 to 4,604 s each on 32 vCPUs (AMD EPYC, Intel Xeon).", "r²SCAN force constants in VASP, 4 runs (80 to 160 atoms): 1,312 to 6,538 s each on 32 vCPUs (AMD EPYC, Intel Xeon).", "the change in the force constants, and the supercell's stability, 4 runs: 2 to 3 s each on 4 vCPUs (AMD EPYC, Intel Xeon).", "the T-matrix, and the Boltzmann equation in phono3py, 3 runs: 309 to 405 s each on 16 vCPUs (AMD EPYC).", "the scattering's phase shifts, for any resonances, 3 runs: 74 to 97 s each on 16 vCPUs (AMD EPYC).", "HSE06 relaxation in VASP (80 atoms): 2,018 s on 32 vCPUs (Intel Xeon).", "HSE06 single point, with the orbitals' phases, in VASP (80 atoms): 744 s on 32 vCPUs (Intel Xeon).", "HSE06 force constants in VASP, 2 runs (80 atoms): 2,718 to 4,796 s each on 32 vCPUs (AMD EPYC).", "PBEsol relaxation in VASP (80 atoms): 376 s on 16 vCPUs (Intel Xeon).", "PBEsol force constants in VASP (80 atoms): 1,300 s on 16 vCPUs (Intel Xeon)."]}